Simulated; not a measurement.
{"formula": "K2SO3", "space_group": "P-3m1", "property": "lattice thermal conductivity", "of": {"temperature_K": 300}, "method": {"name": "the phonons' Boltzmann equation with three-phonon, four-phonon and isotope scattering, and wave-like tunnelling between branches, on forces from r²SCAN", "program": "The DFT code, phono3py 4.13 and FourPhonon 1.3, with our own scripts for the force constants", "known_error": "In our tests near 300 K, some in PBEsol, crystals that were too anharmonic for this method or had imaginary modes came out at 0.3 to 4 times the measured value."}, "notes": ["The crystal is taken as perfectly ordered, and any mixing of its elements on one kind of site, as in a solid solution, would usually lower the conductivity, and greatly if their masses differ widely.", "Wavevectors q are in the reciprocal axes of the conventional cell.", "The remaining notes are on the crystal's structure and ground state.", "The gap in r²SCAN is typically 20 to 30% too narrow, by our tests."], "caution": "Some of these results are doubtful; see the notes after them.", "values": {"conductivity_W_per_m_K": null}, "structure": {"cell": {"a": 5.945, "c": 6.953}, "sites": [["K", "1a", 0, 0, 0], ["K", "1b", 0, 0, 0.5], ["K", "2d", "1/3", "2/3", 0.1724], ["S", "2d", "1/3", "2/3", 0.6795], ["O", "6i", 0.1973, 0.8027, 0.7682]], "relaxed_in": "r²SCAN", "starting_structure": "a calculated one from the Materials Project"}, "ground_state": {"method": "r²SCAN", "program": "dft", "energy_above_hull_meV_per_atom": 86, "magnetic_order": "none"}, "notes_on_the_results": {"notes": ["The conductivity isn't settled, since at 300 K the calculated widths of its phonons are on average 51.2% of their frequencies, counting none as over 100%, and we trust this perturbation theory only up to 8%. Without four-phonon scattering, whose calculated rates are unsure once they are so high, the mean width would be 16.3%. The fitted force constants give no imaginary phonon.", "The solution itself came to 0.82 W/(m K), as a mean over directions. That and the figures below may be far off, and count as no values. In our tests, crystals that were too anharmonic mostly came out at 0.4 to 0.9 times their measured conductivities, but CuI at 4 times. The force constants were fitted to the forces in 90 randomly displaced supercells, with Born charges found by perturbation theory with r²SCAN.", "By direction, the solution came to 1.04 W/(m K) in the plane of a and b, and 0.37 along c.", "The heat capacity is 1.83 MJ/(m³ K). In displacements as large as classical thermal motion's, the cubic forces are 18% of the harmonic ones. The strongest bonds set that figure, which says little of a loosely held atom. Over all the modes, most of which carry little heat, the phonons' widths are on average 51.2% of their frequencies, and would be 16.3% without four-phonon scattering. Four-phonon collisions make 65% of the scattering of those that carry the heat.", "Half of the heat is carried by phonons below 67 cm⁻¹, and nine tenths below 218, in a spectrum that reaches 1022 and whose widest gap runs from 626 to 945. Half is carried by free paths of over 0.47 nm, in modes that hold 1.3% of the heat capacity. Half is carried by phonons that are faster than 1.9 km/s, and half by those that live longer than 0.33 ps. These medians follow whichever modes still carry the heat, so more scattering can raise them. Those figures are of the mean over directions. In the worst one, half of the heat is carried by modes that hold 1.3% of the heat capacity, and the carriers' velocities have a median component that way of 1.2 km/s, and their lifetimes a median of 0.23 ps. In the best, those are 0.42%, 1.7 km/s and 0.39 ps.", "By frequency, in steps of 25 cm⁻¹ from zero, the shares of the heat are 10, 36, 7, 8, 7, 5, 6, 5, 8 and 3%, with 4% above 250. By branch, counted from the lowest at each wavevector, the first 6 carry 9, 8, 1, 31, 2 and 1%, and the other 30 together 49%.", "These are the 8 modes with the largest shares of the heat on this mesh of 729 wavevectors, each with its number of equivalent wavevectors, its frequency, speed and lifetime, and their joint share: branch 4 at q = (1/9, 0, 0), ×6, 36 cm⁻¹, 4.9 km/s, 1.6 ps, 18.9%; branch 4 at q = (1/9, 0, 1/9), ×6, 41 cm⁻¹, 4.6 km/s, 0.89 ps, 7.5%; branch 4 at q = (0, 1/9, 1/9), ×6, 38 cm⁻¹, 4.3 km/s, 0.44 ps, 3.2%; branch 1 at q = (1/9, 0, 0), ×6, 13 cm⁻¹, 1.9 km/s, 1.3 ps, 2.2%; branch 2 at q = (1/9, 0, 0), ×6, 19 cm⁻¹, 2.5 km/s, 0.61 ps, 1.9%; branch 1 at q = (0, 1/9, 1/9), ×6, 21 cm⁻¹, 2.4 km/s, 0.58 ps, 1.3%; branch 2 at q = (1/9, 0, 1/9), ×6, 20 cm⁻¹, 2.4 km/s, 0.59 ps, 1.3%; branch 7 at q = (0, 0, 1/3), ×2, 62 cm⁻¹, 3.3 km/s, 0.95 ps, 1.0%. The modes nearest Γ also stand for the longer waves that the mesh misses, so their shares, and those of the lowest frequencies, depend on the mesh. The four-phonon rates are sampled at random, so the lifetime and share of a mode that is scattered mostly that way can be far off.", "It would be 35% higher without four-phonon scattering, the same with one isotope of each element, and the same by relaxation times. Tunnelling between modes gives 92% of it, or 0.75 W/(m K), which is left out of the shares of the heat above. In grains of 100 nm, whose walls scatter every phonon, it is 0.81 W/(m K), or 99% as much. That includes 0.75 W/(m K) of tunnelling, which was calculated again with the walls' scattering added to the modes' widths. Of the heat in those grains, tunnelling aside, half is carried below 68 cm⁻¹ and nine tenths below 218, and the lowest three branches carry 18%. With tunnelling, the conductivity within such a grain is 1.04 W/(m K) along a, 1.04 along b and 0.36 along c. Tunnelling isn't calculated again for the mean values without four-phonon scattering and with one isotope of each element, but is held at 0.75 W/(m K).", "By the fitted force constants, the lowest optical mode at Γ is 25 cm⁻¹, moving the atoms mostly perpendicular to c, with 100% of its kinetic energy on O; and the lowest mode of the waves that double the cell, at A, is 24 cm⁻¹, moving the atoms mostly perpendicular to c, with 100% of its kinetic energy on O. Under 40 cm⁻¹ the fit can be off by tens of cm⁻¹, and can hide a weak instability. A mode can be low because its atoms are heavy, so these shares needn't show which atom is held most loosely.", "At 300 K its phonons are strongly damped. Heat then also shifts their frequencies, which is left out, and can change the value by a third or more. The widths and the four-phonon share may be too high, and the conductivity too low, since the crystal has stiff bonds, with phonons up to 1022 cm⁻¹, and where such bonds swing, as in a molecular ion, this method can overstate four-phonon scattering.", "In its harmonic spectrum, by frozen waves, a mode at Γ or on the zone's boundary is too soft, beside the calculation's noise, to be sure of its frequency or that it's real."]}, "run_times": {"this_property": ["Drawing of randomly displaced supercells: 2 s on 4 vCPUs (Intel Xeon).", "r²SCAN single point, 93 runs: from 7 s (36 atoms, 2×2×2 k-mesh) to 77 s (60 atoms, 4 k-points) on 4 vCPUs, summing to 30 min.", "r²SCAN single point (60 atoms, 2×2×2 k-mesh): 10 s on 16 vCPUs (AMD EPYC).", "r²SCAN DFPT permittivity and Born charges with their ground state (12 atoms, 4×4×4 k-mesh, further k-points of its own for the field's response): 10 s on 4 vCPUs (AMD EPYC).", "phono3py and FourPhonon, phonon Boltzmann transport with three-phonon scattering and randomly sampled four-phonon processes, after a fit of force constants to given forces (12 atoms, 729 three-phonon q-points): 3.6 min on 16 vCPUs (AMD EPYC).", "Together these used 3.0 vCPU-hours."]}}